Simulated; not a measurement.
{"formula": "V3Co", "space_group": "Pm-3n", "property": "surface energy and work function", "of": {"face": "(1 0 0)", "termination": "half a plane of V, with V2Co at 1.15 Å beneath it as cut"}, "method": {"name": "r²SCAN on a slab", "program": "dft", "known_error": "In our r²SCAN tests, work functions were 0.2 eV too low on average and up to 0.7 (37 faces of 16 crystals), and five elements' mean surface energies within 21% of measurement; compounds' are untested."}, "notes": ["The slab has no spin, so any moment that Co would take up at the face is left out.", "The surface stress is rough: in our test on one face of a metal, it went from 0.8 to 1.9 N/m with the mesh and the thickness.", "The cut leaves half of one plane on each side, and a face that ends in a whole plane can have very different values.", "The cut breaks 42.2 V–V (2.31 to 2.83 Å) and 28.2 V–Co (2.58 Å) bonds per nm², for the two new faces together.", "The slab is bare and stoichiometric. A learned potential (PET-OMat) chose its cut and starting positions, from which r²SCAN relaxed it. A reconstruction may have been missed, and no other thickness was tried."], "structure": {"cell": {"a": 4.616}, "sites": [["V", "6c", 0.25, 0, 0.5], ["Co", "2a", 0, 0, 0]], "relaxed_in": "r²SCAN", "starting_structure": "a calculated one from the Materials Project", "slab": {"atoms": 48, "thickness_A": 13.8, "surface_cell": {"a": 6.53, "b": 6.53, "gamma": 90.0}}}, "values": {"surface_energy_J_per_m2": 3.25, "work_function_eV": 4.28, "tensile_surface_stress_averaged_over_directions_N_per_m": 3.0, "outer_atoms_move_out_from_slab_middle_A": {"V": -0.15}}, "ground_state": {"method": "r²SCAN", "program": "dft", "energy_above_hull_meV_per_atom": 0, "magnetic_order": "none"}, "notes_on_the_results": {"notes": ["Another cut of this face gives 3.2 J/m², as the mean of its two sides.", "Another cut of this face gives 3.24 J/m², as the mean of its two sides."]}, "run_times": {"this_property": ["The learned potential PET-OMat, first guess at the structure, which DFT may not use (8 atoms): 9 s on 4 vCPUs (Intel Xeon).", "The learned potential PET-OMat, screening and relaxations of candidate slabs, 4 runs (at most 112 atoms): from 40 s (1 face) to 1.7 min (8 faces) on 16 vCPUs (AMD EPYC), summing to 4.3 min.", "r²SCAN relaxation in a fixed cell, 7 runs (cell with vacuum): from 2.2 min (24 atoms, 64 k-points, 6 steps) to 23 min (64 atoms, 24 k-points, 6 steps) on 16 vCPUs, summing to 54 min.", "r²SCAN single point, 11 runs: from 28 s (16 atoms, 1,215 k-points) to 9.7 min (64 atoms, 45 k-points, cell with vacuum) on 16 vCPUs, summing to 36 min.", "r²SCAN single point, 3 runs (8 atoms): from 18 s to 54 s (both of those: 2,160 k-points) on 4 vCPUs (AMD EPYC), summing to 1.9 min.", "Together these used 25 vCPU-hours.", "These runs were for 7 cuts of its faces together."]}}